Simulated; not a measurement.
{"formula": "NaHg2O2Br", "space_group": "P6_222", "property": "orbital make-up of the electronic states", "method": {"name": "r²SCAN, with Löwdin's projections of the states", "program": "our DFT code", "known_error": "In our tests on 61 crystals, our DFT code and VASP agreed within 0.05 eV on a centre and 1 point on a share nine times in ten, but another choice of orbitals often changes a share by 10 to 60% of itself, and typically moves a centre by 0.1 eV, or by 0.3 for an early metal's d and 0.7 for a metal's p."}, "notes": ["Our DFT code projects the states on free atoms' orbitals, made orthogonal by Löwdin's method, and our own script averages over energy, so counts and shares are approximate.", "A shell's centre is the mean energy of the middle 80% of its filled states, over all its element's atoms, and its marks are the means around their 10% and 90% points. Its count includes its share of the bonds, so a formally empty shell has one too.", "What a shell has below the lowest energy that is counted, as in the 2s bands of N, O and F, is left out, so its count can be short.", "Energies are from the valence-band top, and states are counted down to −12 eV, or −17 for Hg 5d. A shell may have gaps between its marks, so its centre is a mean and needn't be a level. Weight in a distant band can pull a mark far out, and the centre too.", "The shares of the highest filled and the lowest empty state are means over any states that are degenerate with them. Those within 0.3 eV can differ, since a flatter band nearby can outweigh that state.", "These states are calculated without spin–orbit coupling, which would split Br 4p and Hg 5d.", "The remaining notes are on the crystal's structure and ground state.", "The gap in r²SCAN is typically 20 to 30% too narrow, by our tests.", "With spin–orbit coupling a gap in r²SCAN is usually too narrow, so it needn't be nearer the real one than the gap without."], "caution": "Some of these results are doubtful; see the notes after them.", "structure": {"cell": {"a": 6.592, "c": 9.815}, "sites": [["Na", "3a", 0, 0, 0], ["Hg", "6f", 0.5, 0, 0.1699], ["O", "6j", 0.1479, 0.2958, 0.5], ["Br", "3d", 0.5, 0, 0.5]], "relaxed_in": "r²SCAN", "starting_structure": "a calculated one from the Open Quantum Materials Database"}, "values": {"filled_shells": {"Hg 5d": {"electrons_per_atom": 9.7, "centre_eV": -5.55, "lower_mark_eV": -6.6, "upper_mark_eV": -3.8}, "O 2p": {"electrons_per_atom": 5.1, "centre_eV": -2.25, "lower_mark_eV": -6.3, "upper_mark_eV": -0.4}, "Br 4p": {"electrons_per_atom": 5.7, "centre_eV": -1.08, "lower_mark_eV": -3.2, "upper_mark_eV": -0.3}}, "shares_within_0.3_eV_of_the_valence_band_top_percent": {"Br 4p": 49, "O 2p": 34, "Hg 5d": 12, "the rest": 5}, "shares_within_0.3_eV_of_the_conduction_band_bottom_percent": {"O 2p": 28, "Hg 5d": 14, "Br 4p": 2, "the rest": 56}, "shares_of_the_highest_filled_state_percent": {"Br 4p": 55, "O 2p": 26, "Hg 5d": 15, "the rest": 5}, "shares_of_the_lowest_empty_state_percent": {"O 2p": 27, "Hg 5d": 16, "the rest": 57}}, "ground_state": {"method": "r²SCAN", "program": "our DFT code", "energy_above_hull_meV_per_atom": 0, "magnetic_order": "none"}, "notes_on_the_results": {"notes": ["The rest of the states lies in shells that aren't named, such as most elements' outer s, or in no orbital, as between the atoms. At the conduction-band bottom it is so large that the named shells are a poor description. Most metals' empty p shells aren't projected on, so their neighbours' counts and shares take in part of that weight."]}, "run_times": {"this_property": ["Our DFT code, r²SCAN single point with density of states (18 atoms, 75 k-points, 600-point k-mesh for the density of states): 51 s on 16 vCPUs (Intel Xeon)."]}}